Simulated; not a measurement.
{"formula": "RbBiSeS", "space_group": "R3m", "property": "refractive index and optical absorption", "method": {"name": "r²SCAN+rVV10 by independent particles, moved to HSE06's gap, without excitons, local fields, phonons or spin–orbit coupling", "program": "dft", "known_error": "In our tests on 54 crystals with direct gaps over 1.2 eV, it missed the refractive index measured below the gap by 3% on average, while Abbe numbers were about a quarter too high, and absorption near the edge was often only half the measured."}, "notes": ["If p, d or f levels of Bi form a band edge, spin–orbit coupling mixes them, which can brighten a weak or forbidden transition, though not one that parity forbids, and can shrink the spread between polarisations.", "The onsets share the error of HSE06's gap. In our tests on 56 compounds of Tl, Pb or Bi, HSE06 without spin–orbit coupling missed the measured gap by 0.5 eV on average, and was usually too wide.", "Coordinates of k are in the reciprocal axes of the conventional cell.", "The remaining notes are on the crystal's structure and ground state.", "Without spin–orbit coupling, the gap in r²SCAN+rVV10 of a compound of Pb, Bi or Po can be far wider than the real one, as it is in PbTe and Bi₂Te₃.", "With spin–orbit coupling a gap in r²SCAN+rVV10 is usually too narrow, so it needn't be nearer the real one than the gap without."], "caution": "Some of these results are doubtful; see the notes after them.", "values": {"refractive_index_at_long_wavelengths": 2.83, "electronic_permittivity": 8.0, "refractive_index_at_589_nm": 3.24, "refractive_index_at_589_nm_by_polarisation": {"across c": 3.37, "along c": 2.96}, "birefringence_at_long_wavelengths": 0.24, "birefringence_at_589_nm": 0.409, "abbe_number": null, "onset_of_direct_absorption_at_1_per_μm_eV": 2.48, "onset_above_band_gap_eV": 0.61, "onset_of_direct_absorption_at_10_per_μm_eV": 2.69, "direct_absorption_at_589_nm_per_μm": 0, "efficiency_of_an_ideal_solar_cell_0.5_μm_thick_by_direct_absorption_percent": 11.0}, "structure": {"cell": {"a": 4.181, "c": 23.81}, "sites": [["Rb", "3a", 0, 0, 0], ["Bi", "3a", 0, 0, 0.1622], ["Se", "3a", 0, 0, 0.5661], ["S", "3a", 0, 0, 0.7637]], "relaxed_in": "r²SCAN+rVV10", "starting_structure": "a calculated one from the Alexandria database"}, "ground_state": {"method": "r²SCAN+rVV10", "program": "dft", "energy_above_hull_meV_per_atom": 22, "magnetic_order": "none"}, "notes_on_the_results": {"notes": ["Every transition is moved up by 0.34 eV, which makes the least direct gap 2.24 eV, as in HSE06. The band gap in HSE06 is 1.86 eV, and without phonons nothing is absorbed between the two.", "The transition across r²SCAN+rVV10's least direct gap, at the zone-boundary point k = (0, 0, 1.5), is weak: its Kane energy 2|p|²/m is 0.49 eV, as a mean over polarisations (0.00 across c and 1.5 along c). The first transition at that point whose mean Kane energy is 1 eV or more lies 0.28 eV higher.", "Some polarisation reaches 1 per μm at 2.28 eV, and at 2.50 eV all of them do, a spread of 0.23 eV. By axis, it is first reached at 2.50 eV across c and 2.28 eV along c.", "Up to 9 eV, the mean ε₂, smoothed by 0.1 eV, has peaks of 19 at 4.0 eV, 14 at 5.2 eV, 2.2 at 6.6 eV and 2.8 at 7.9 eV.", "The mean index rises by 0.5841 from 656 to 486 nm, for an Abbe number of 3.8, which doesn't count, since the crystal absorbs at or near those wavelengths.", "Sunlight (AM1.5G) offers 17.9 mA/cm² above the band gap of 1.86 eV, of which a film 500 nm thick on a mirror, with no reflection at its front, absorbs 7.7 by direct transitions. With only the radiative loss of a perfect absorber with that gap, a film's efficiency would be 11.0%. With so indirect a gap a real film also absorbs with a phonon's help, as silicon does, and could be far more efficient.", "Spin–orbit coupling, which is left out, narrows the least direct gap by 0.56 eV, and may move the onsets by as much. The absorption at 589 nm could then be much stronger. A solar cell's efficiency could be far from this one."]}, "run_times": {"this_property": ["HSE06 single point with band energies (4 atoms, 100 k-points, bands at 4 k-points): 22 s on 16 vCPUs (Intel Xeon).", "r²SCAN+rVV10 single point with independent-particle optics (4 atoms, 196 k-points, 45 bands, k·p interpolation between the k-points): 25 s on 4 vCPUs (Intel Xeon).", "r²SCAN+rVV10 single point with independent-particle optics (4 atoms, 196 k-points, 1 k-point for the optics, 9 empty bands): 21 s on 4 vCPUs (Intel Xeon).", "Together these used 8.9 vCPU-minutes."]}}